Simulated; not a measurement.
{"material": "amorphous Si₇₅Al₂₅ oxide", "family": "silicate glasses and oxynitrides", "design": {"base": "Si", "second": "Al", "second_percent": 25, "third": null, "third_percent": 0, "fourth": null, "fourth_percent": 0, "nitrogen": 0}, "nominal_atomic_percent": {"Al": 8.7, "O": 65.22, "Si": 26.09}, "method": "The learned potential PET-MAD-S 1.6 cooled 6 melts of about 100 atoms (starting temperature 4000 to 4500 K) at 89 to 99 K/ps, with its pressure corrected to DFT's, to 45% of their starting temperature, and then to 300 K in a few ps. r²SCAN+rVV10 then relaxed each glass's atoms and volume at 0 K. Springs kept the hot anions from pairing. So fast a quench leaves more disorder than a real glass has, and the composition may really crystallise or unmix. VASP then calculated the cells in r²SCAN+rVV10 at one k-point, without spin. A cell counts as relaxed if no force is over 0.15 eV/Å. A learned potential proposes how the ions follow a strain or a field, and directions in which it slides are pinned. That can leave one cell's modulus a fifth too high. The moduli are Voigt's averages, an upper bound. Neighbours are counted within 1.32 times the cation's usual distance to its three nearest anions, and their means are over the cations. The mean bond length averages each kind of bond's median. The formation energy is from the elements' crystals and molecules, whose runs had their own cutoff and k-meshes, with no correction. The electrons' responses are plain r²SCAN's. The spectrum is of independent electrons on a finer mesh, with the empty bands raised by HSE06's shift. Tauc's line is fitted where α is 30,000 to 200,000 per cm, and no gap is given where it ends well below the cells' lowest transitions. The index is at 633 nm, from ε∞ in a finite field, with that spectrum's dispersion.", "check_against_measurements": {"summary": "Against measurements on dense films and bulk glasses of oxides and oxynitrides, this method's mean error, and its root-mean-square error in a change, were: density 1% low and 5% (45 cases); Young's modulus 18% low and 21% (29 cases); index 1% high and 3% (34 cases); dielectric constant κ 3% low and 37% (76 cases); Tauc gap 13% low and 23% (31 cases, and 1 with no value). Over amorphous materials of all sorts, they were 1% high and 2% for 50 bond lengths, and 1% high and 13% for 53 coordination numbers. No formation energy or thermal conductivity was compared.", "properties": {"density": {"bar": "met", "least_change_taken_as_resolved": "12%"}, "Young's modulus": {"bar": "missed, with an error in a change of 21% (23% among films), against a bar of 11% and 64% for predicting no change", "least_change_taken_as_resolved": "26%"}, "refractive index": {"bar": "missed, with an error in a change of 4.1% among films, against a bar of 3.5% and 19% for predicting no change", "least_change_taken_as_resolved": "7%"}, "dielectric constant κ": {"bar": "missed, with an error in a change of 37% (45% among films), against a bar of 15% and 90% for predicting no change", "least_change_taken_as_resolved": "45%"}, "Tauc gap": {"bar": "missed, with an error in a change of 23%, against a bar of 9% and 39% for predicting no change", "least_change_taken_as_resolved": "26%"}, "mean bond length": {"bar": "missed, with an error in a change of 2.7% among films, against a bar of 2% and 22% for predicting no change", "least_change_taken_as_resolved": "4%"}, "mean coordination number": {"bar": "missed, with an error in a change of 13% (15% among films), against a bar of 10% and 69% for predicting no change", "least_change_taken_as_resolved": "17%"}}}, "density_g_per_cm3": {"mean": 2.3, "standard_error": 0.029, "cells": 6}, "youngs_modulus_gpa": {"mean": 70.895, "standard_error": 2.349, "cells": 6}, "refractive_index": {"mean": 1.49, "standard_error": 0.008, "cells": 4}, "static_dielectric_constant": {"mean": 4.448, "standard_error": 0.128, "cells": 4}, "tauc_gap_ev": {"mean": 6.782, "standard_error": 0.113, "cells": 4}, "mean_coordination": {"mean": 3.995, "standard_error": 0.009, "cells": 6}, "mean_bond_length_angstrom": {"mean": 1.648, "standard_error": 0.003, "cells": 6}, "formation_energy_ev_per_atom": {"mean": -2.989, "standard_error": 0.009, "cells": 6}, "reuss_lower_bound_on_youngs_modulus_gpa": 63.698, "neighbours": {"Al": {"O": {"number": 3.962, "median_distance_angstrom": 1.735}}, "O": {"Al": {"number": 0.528, "median_distance_angstrom": 1.735}, "Si": {"number": 1.603, "median_distance_angstrom": 1.619}}, "Si": {"O": {"number": 4.006, "median_distance_angstrom": 1.619}}}, "spectrum": {"note": "Near and below the gap it includes the defect states that so fast a quench leaves.", "photon_energy_ev": [5.8, 6.3, 6.8, 7.3, 7.8, 8.3, 8.8, 9.3, 9.8], "epsilon_2": [0.0, 0.001, 0.015, 0.05, 0.142, 0.263, 0.425, 0.603, 0.795]}, "notes_on_the_results": {"remarks": ["HSE06's highest filled and lowest empty levels at Γ, which may be a defect's, lie 6.22, 6.45, 6.01, 6.17 eV apart in the cells. It puts the six levels on each side of the gap 1.15 eV further apart, on average, than r²SCAN does.", "Tauc's line is fitted to the cells' mean r²SCAN spectrum of independent electrons, raised by that much, where α is 30,000 to 200,000 cm⁻¹. α first reaches 10,000 cm⁻¹ at 7.30 eV and 100,000 cm⁻¹ at 8.70 eV.", "The cells' own indices are 1.474, 1.505, 1.477, 1.504, and those cells' mean density is 2.308 g/cm³."]}, "run_times": ["melt and quench on the learned potential PET-MAD-S 1.6, 6 runs (98 to 103 atoms): 2,923 to 7,748 s each on 4 vCPUs (AMD EPYC, Intel Xeon).", "r²SCAN+rVV10 relaxation in VASP, 6 runs (98 to 103 atoms): 267 to 566 s each on 16 vCPUs (AMD EPYC, Intel Xeon).", "r²SCAN response to a field in VASP, 4 runs (98 to 103 atoms): 607 to 1,367 s each on 16 vCPUs (AMD EPYC, Intel Xeon).", "r²SCAN+rVV10 force constants in VASP, 4 runs (98 to 103 atoms): 367 to 685 s each on 16 vCPUs (AMD EPYC, Intel Xeon).", "r²SCAN+rVV10 elastic constants in VASP, 6 runs (98 to 103 atoms): 720 to 967 s each on 16 vCPUs (AMD EPYC, Intel Xeon).", "HSE06 levels in VASP, 4 runs (98 to 103 atoms): 103 to 163 s each on 16 vCPUs (AMD EPYC, Intel Xeon).", "r²SCAN optical spectrum in VASP, 4 runs (98 to 103 atoms): 388 to 460 s each on 16 vCPUs (Intel Xeon).", "r²SCAN response to a field in VASP (again, by damped steps, as the Born charges had missed their sum rule), 3 runs (98 to 103 atoms): 892 to 2,773 s each on 16 vCPUs (AMD EPYC, Intel Xeon)."]}